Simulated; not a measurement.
{"formula": "CaCuBi", "space_group": "P6_3/mmc", "property": "electron–phonon coupling and superconductivity", "method": {"name": "An attempt at harmonic phonons and their coupling to the electrons by linear response in PBEsol, with spin–orbit coupling", "program": "dft", "known_error": "In our tests on 11 heavy superconductors it gave 0.4 to 3.4 times the measured transition temperatures, and typically 0.8 times."}, "notes": ["The second relaxation and the linear response have no dispersion forces.", "The second relaxation has no spin–orbit coupling.", "It's in PBEsol since we don't run r²SCAN's linear response with spin–orbit coupling."], "caution": "The crystal's structure or ground state is in some doubt; see the notes after the results.", "structure": {"cell": {"a": 4.538, "c": 8.198}, "sites": [["Ca", "2a", 0, 0, 0], ["Cu", "2c", "1/3", "2/3", 0.25], ["Bi", "2d", "1/3", "2/3", 0.75]], "relaxed_in": "r²SCAN+rVV10", "starting_structure": "a calculated one from the Materials Project"}, "values": {"electron_phonon_coupling_lambda": null, "superconducting_temperature_K": null}, "ground_state": {"method": "r²SCAN+rVV10", "program": "dft", "energy_above_hull_meV_per_atom": 53, "magnetic_order": "none"}, "notes_on_the_results": {"notes": ["No value is given. In PBEsol it has an imaginary harmonic phonon, of 5.1i meV at Γ. The crystal may distort, or be held by its atoms' own motion, or the functional may be wrong. In that phonon, Cu has 91% of the atoms' mean square displacement. That displacement is 100% along c. Of the mean square motion between Cu and its nearest neighbours (Bi), nearly all is across the bonds. For the linear response, the crystal was first relaxed again in PBEsol, where its volume is 1.6% smaller.", "The remaining notes are on the crystal's structure and ground state.", "The ground state's bands, in r²SCAN+rVV10, touch or overlap only slightly, and that functional can close a real gap.", "Spin–orbit coupling takes the ground state's density of states at the Fermi level from 0.03 to 0.06 per eV per atom."]}, "run_times": {"this_property": ["PBEsol single point, 2 runs (6 atoms): 4 s (75 k-points) and 8 s (726 k-points) on 4 vCPUs (AMD EPYC).", "PBEsol relaxation (6 atoms, 320 k-points, 5 steps): 10 s on 4 vCPUs (AMD EPYC).", "PBEsol+SOC DFPT electron–phonon coupling with its ground state, Boltzmann resistivity and Eliashberg equations, stopped early after an imaginary phonon (6 atoms, 144 k-points, 18-point q-mesh): 2.5 min on 60 vCPUs (Intel Xeon).", "Together these used 2.5 vCPU-hours."]}}